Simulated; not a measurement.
{"formula": "Sr2Co2P2N", "space_group": "C2/m", "property": "relaxed structure and formation energy", "method": {"name": "r²SCAN", "program": "dft", "known_error": "On magnetic metals in our tests, it missed measured formation enthalpies by 0.08 eV per atom and volumes by 2% on average. Its competing phases and elements may have used any of our builds. Put on one zero, their energies agreed within 0.13 meV per atom in nine of ten, but about one magnetic run in fifty ended in another state."}, "notes": ["A learned potential took the relaxation's first steps, and DFT finished it. No distortion of lower symmetry was looked for, except any that an order of spins or orbitals brings, so the crystal may be unstable against one.", "The hull is built from a list of measured and predicted phases of these elements, in the same method. Most of those were relaxed by a learned potential and then loosely by DFT, which in a few left the potential's cell as it was.", "In our tests the cohesive energies of 22 transition metals missed by 0.4 eV per atom on average, and a compound carries its elements' errors in proportion.", "The states at the Fermi level are averaged over about 0.1 eV.", "Our list of phases has no other structure of this formula, so none was compared.", "r²SCAN can give a metal moments that are too large, or that the real one lacks, and can choose the wrong order.", "r²SCAN puts the magnetic metals Cr, Fe and Co too low in energy beside many of their compounds, so this crystal's energy above the hull may be too high."], "caution": "Some of these results are doubtful; see the notes after them.", "values": {"formation_energy_eV_per_atom": -0.823, "energy_above_hull_meV_per_atom": 98, "cohesive_energy_eV_per_atom": 4.34, "band_gap_eV": 0.0, "states_at_fermi_level_per_eV_per_atom": 0.23, "unenhanced_sommerfeld_coefficient_mJ_per_K2_per_mol_of_atoms": 0.55, "density_g_per_cm3": 5.03, "volume_Å3_per_atom": 17.4, "magnetic_order": "antiferromagnetic", "kind_of_order_is_decided_in_this_method": true, "net_moment_μB_per_formula_unit": 0.0, "dimensions_of_bonding": 3, "is_polar": false, "nearest_neighbours_Å": {"Co–N": 1.8, "Co–P": 2.23, "Sr–N": 2.67}, "neighbours": {"Sr": "2 N at 2.67 Å (91° apart), 5 P (1 at 2.99, 2 at 3.18 and 2 at 3.23 Å) and 2 Co at 3.12 Å [1 more P at 3.74 Å]", "Co": "1 N at 1.80 Å and 3 P (1 at 2.23 and 2 at 2.28 Å) [CoNP₃ tetrahedron, angles 102 to 115°]", "P": "3 Co (1 at 2.23 and 2 at 2.28 Å) and 5 Sr (1 at 2.99, 2 at 3.18 and 2 at 3.23 Å)", "N": "2 Co at 1.80 Å (180° apart) and 4 Sr at 2.67 Å"}, "shortest_distances_of_other_pairs_Å": {"Co–Co": 2.83, "Sr–Sr": 3.5}, "lowest_mixture_of_other_formulas": [{"formula": "SrCo2P2", "space_group": "I4/mmm", "share_of_atoms": 0.357, "formation_energy_eV_per_atom": -0.845, "structure_is_from": "the Materials Project"}, {"formula": "Sr2PN3", "space_group": "Cmce", "share_of_atoms": 0.286, "formation_energy_eV_per_atom": -1.204, "structure_is_by_analogy": true}, {"formula": "Sr5P4", "space_group": "Cmce", "share_of_atoms": 0.214, "formation_energy_eV_per_atom": -1.285, "structure_is_by_analogy": true}, {"formula": "Co", "share_of_atoms": 0.143}], "energy_above_that_mixture_meV_per_atom": 98}, "structure": {"cell": {"a": 10.977, "b": 3.802, "c": 6.958, "beta": 122.97}, "sites": [["Sr", "4i", 0.4439, 0, 0.6923], ["Co", "4i", 0.1816, 0, 0.0618], ["P", "4i", 0.1949, 0, 0.7535], ["N", "2a", 0, 0, 0]], "relaxed_in": "r²SCAN", "before_relaxation": {"source": "a calculated one from the Alexandria database", "space_group": "C2/m", "cell": {"a": 11.024, "b": 3.816, "c": 6.964, "beta": 123.8}, "sites": [["Sr", "4i", 0.4425, 0, 0.6919], ["Co", "4i", 0.1829, 0, 0.0661], ["P", "4i", 0.1956, 0, 0.7566], ["N", "2a", 0, 0, 0]]}}, "notes_on_the_results": {"notes": ["Through its 5 P and 2 N, Sr shares faces with 3 Sr, edges with 5 Sr and 6 Co, and corners with 6 Sr and 7 Co. Through its 3 P and 1 N, Co shares edges with 6 Sr and 2 Co, and corners with 7 Sr and 3 Co (Co–N/P–Co 113 to 180°).", "The formation energy is relative to fcc Sr (ferromagnetic in r²SCAN, unlike the real metal; the moments lower that metal by about 8 meV per Sr atom), ferromagnetic fcc Co (lower in r²SCAN than its usual form), black P (measured enthalpies usually start from red P or else from white P, which lies higher) and N₂ molecules.", "Against the structure on which the magnetic orders were first compared, the lowest one's relaxation strains the crystal by up to 1.4%.", "Its electrons could fill whole bands, but these overlap the next by at least 1.12 eV."]}, "run_times": {"relaxation_and_ground_state": ["The learned potential PET-OMat, first guess at the structure, which DFT may not use (7 atoms): 9 s on 4 vCPUs (AMD EPYC).", "r²SCAN single point, 8 runs (7 atoms): from 9 s (288 k-points, light settings) to 31 s (288 k-points, spin-polarised, light settings) on 4 vCPUs (AMD EPYC), summing to 2.4 min.", "r²SCAN single point, 16 runs (spin-polarised): from 7 s (14 atoms, 150 k-points, light settings) to 65 s (14 atoms, 576 k-points) on 16 vCPUs (AMD EPYC), summing to 5.4 min.", "r²SCAN relaxation, 5 runs (spin-polarised): from 19 s (14 atoms, 160 k-points, 6 steps) to 37 s (14 atoms, 180 k-points, 6 steps) on 16 vCPUs (AMD EPYC), summing to 2.2 min.", "r²SCAN single point with band energies (14 atoms, 576 k-points, bands at 282 k-points, spin-polarised): 56 s on 16 vCPUs (AMD EPYC).", "Together these used 2.5 vCPU-hours."]}}